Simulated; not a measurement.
{"formula": "Zr2RhGe", "space_group": "Pmc2_1", "property": "relaxed structure and formation energy", "method": {"name": "r²SCAN", "program": "dft", "known_error": "On alloys and other crystals with few anions or none in our tests, it missed measured formation enthalpies by 0.05 eV per atom and volumes by 1.5% on average. Its competing phases and elements may have used any of our builds. Put on one zero, their energies agreed within 0.13 meV per atom in nine of ten, but about one magnetic run in fifty ended in another state."}, "notes": ["A learned potential took the relaxation's first steps, and DFT finished it. No distortion of lower symmetry was looked for, except any that an order of spins or orbitals brings, so the crystal may be unstable against one.", "The hull is built from a list of measured and predicted phases of these elements, in the same method. Most of those were relaxed by a learned potential and then loosely by DFT, which in a few left the potential's cell as it was.", "In our tests the cohesive energies of 22 transition metals missed by 0.4 eV per atom on average, and a compound carries its elements' errors in proportion.", "The states at the Fermi level are averaged over about 0.1 eV.", "A label such as Zr1 counts that element's sites, in the structure's order.", "The formation energy is relative to ω-Zr (lower in r²SCAN than its usual form), fcc Rh and diamond Ge.", "Our list of phases has no other structure of this formula, so none was compared."], "structure": {"cell": {"a": 4.011, "b": 5.458, "c": 6.86}, "sites": [["Zr", "2a", 0, 0.1248, 0], ["Zr", "2b", 0.5, 0.3908, 0.3525], ["Rh", "2a", 0, 0.4007, 0.623], ["Ge", "2b", 0.5, 0.1038, 0.7184]], "relaxed_in": "r²SCAN", "before_relaxation": {"source": "a calculated one from the Open Quantum Materials Database", "space_group": "Pmc2_1", "cell": {"a": 4.066, "b": 5.479, "c": 6.814}, "sites": [["Zr", "2a", 0, 0.1254, 0], ["Zr", "2b", 0.5, 0.3909, 0.3496], ["Rh", "2a", 0, 0.3959, 0.624], ["Ge", "2b", 0.5, 0.1024, 0.718]]}}, "values": {"formation_energy_eV_per_atom": -0.87, "energy_above_hull_meV_per_atom": 45, "cohesive_energy_eV_per_atom": 6.04, "band_gap_eV": 0.0, "states_at_fermi_level_per_eV_per_atom": 0.81, "unenhanced_sommerfeld_coefficient_mJ_per_K2_per_mol_of_atoms": 1.92, "density_g_per_cm3": 7.92, "volume_Å3_per_atom": 18.77, "magnetic_order": "none", "dimensions_of_bonding": 3, "is_polar": true, "nearest_neighbours_Å": {"Rh–Ge": 2.66, "Zr–Rh": 2.72}, "neighbours": {"Zr1": "3 Rh (1 at 2.72 and 2 at 2.99 Å), 4 Ge (2 at 2.79 and 2 at 2.80 Å) and 8 Zr at 3.46 to 3.69 Å", "Zr2": "4 Rh (2 at 2.73 and 2 at 2.79 Å), 3 Ge (1 at 2.85, 1 at 2.91 and 1 at 2.96 Å) and 8 Zr at 3.46 to 3.63 Å", "Rh": "2 Ge at 2.66 Å and 7 Zr at 2.72 to 2.99 Å", "Ge": "2 Rh at 2.66 Å and 7 Zr at 2.79 to 2.96 Å"}, "shortest_distances_of_other_pairs_Å": {"Rh–Rh": 3.6, "Ge–Ge": 3.61}, "lowest_mixture_of_other_formulas": [{"formula": "Zr3Ge2", "space_group": "P4/mbm", "share_of_atoms": 0.417, "formation_energy_eV_per_atom": -0.894, "structure_is_by_analogy": true}, {"formula": "ZrRh", "space_group": "Pnma", "share_of_atoms": 0.333, "formation_energy_eV_per_atom": -0.871, "structure_is_from": "the Materials Project"}, {"formula": "ZrRhGe", "space_group": "Pnma", "share_of_atoms": 0.25, "formation_energy_eV_per_atom": -1.005, "structure_is_from": "the Materials Project"}], "energy_above_that_mixture_meV_per_atom": 45}, "notes_on_the_results": {"notes": ["No lower state came from starting with parallel or opposed spins."]}, "run_times": {"relaxation_and_ground_state": ["The learned potential PET-MAD, first guess at the structure, which DFT may not use (8 atoms): 14 s on 4 vCPUs (AMD EPYC).", "r²SCAN single point, 10 runs (8 atoms): from 10 s (210 k-points, light settings) to 31 s (600 k-points) on 4 vCPUs (AMD EPYC), summing to 3.4 min.", "r²SCAN single point, 4 runs (16 atoms, spin-polarised, light settings): from 16 s (120 k-points) to 19 s (112 k-points) on 16 vCPUs (AMD EPYC), summing to 72 s.", "r²SCAN relaxation (8 atoms, 240 k-points, 6 steps): 12 s on 16 vCPUs (AMD EPYC).", "r²SCAN single point with band energies (8 atoms, 280 k-points, bands at 256 k-points): 11 s on 16 vCPUs (AMD EPYC).", "Together these used 40 vCPU-minutes."]}}